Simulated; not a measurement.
{"formula": "NH4Co(HCO2)Cl2", "space_group": "C2/c", "property": "orbital make-up of the electronic states", "method": {"name": "r²SCAN+U+rVV10 (U = 2.3 eV on Co), with Löwdin's projections of the states", "program": "our DFT code", "known_error": "In our tests on eleven compounds of Cr to Ni, VASP's U, which acts on other orbitals than our DFT code's, gave the d states 1 to 9 points more of the valence edge, in one made the lowest empty state another band's, and moved the d states' centre up by up to 0.4 eV and the anion's p down by up to 0.6 in the five where those were compared, while another choice of orbitals often changes a share by 10 to 60% of itself."}, "notes": ["Our DFT code projects the states on free atoms' orbitals, made orthogonal by Löwdin's method, and our own script averages over energy, so counts and shares are approximate.", "A shell's centre is the mean energy of the middle 80% of its filled states, over all its element's atoms, and its marks are the means around their 10% and 90% points. Its count includes its share of the bonds, so a formally empty shell has one too.", "What a shell has below the lowest energy that is counted, as in the 2s bands of N, O and F, is left out, so its count can be short.", "Energies are from the valence-band top, and states are counted down to −12 eV. A shell may have gaps between its marks, so its centre is a mean and needn't be a level. Weight in a distant band can pull a mark far out, and the centre too.", "The U lowers the filled states of the shell that it acts on and raises the empty ones, so these figures depend on its size.", "The shares of the highest filled and the lowest empty state are means over any states that are degenerate with them. Those within 0.3 eV can differ, since a flatter band nearby can outweigh that state.", "The rest of the states lies in shells that aren't named, such as most elements' outer s, or in no orbital, as between the atoms. Most metals' empty p shells aren't projected on, so their neighbours' counts and shares take in part of that weight.", "The remaining notes are on the crystal's structure and ground state.", "In our tests on oxides, the gap in r²SCAN with a U missed measured ones by 0.5 eV on average, and was about as often too wide as too narrow.", "r²SCAN+U+rVV10 can choose the wrong magnetic order, or give one to a crystal that really has none."], "caution": "The crystal's structure or ground state is in some doubt; see the notes after the results.", "values": {"filled_shells": {"N 2p": {"electrons_per_atom": 4.2, "centre_eV": -7.57, "lower_mark_eV": -8.1, "upper_mark_eV": -5.6}, "H 1s": {"electrons_per_atom": 0.5, "centre_eV": -7.37, "lower_mark_eV": -9.0, "upper_mark_eV": -3.0}, "Co 3d": {"electrons_per_atom": 7.2, "centre_eV": -2.58, "lower_mark_eV": -4.5, "upper_mark_eV": -0.3}, "C 2p": {"electrons_per_atom": 1.9, "centre_eV": -6.42, "lower_mark_eV": -9.3, "upper_mark_eV": -4.3}, "O 2p": {"electrons_per_atom": 4.8, "centre_eV": -3.91, "lower_mark_eV": -8.1, "upper_mark_eV": -1.1}, "Cl 3p": {"electrons_per_atom": 5.7, "centre_eV": -1.85, "lower_mark_eV": -3.7, "upper_mark_eV": -0.5}}, "shares_within_0.3_eV_of_the_valence_band_top_percent": {"Cl 3p": 45, "Co 3d": 32, "O 2p": 17, "H 1s": 2, "C 2p": 1, "N 2p": 1, "the rest": 2}, "shares_within_0.3_eV_of_the_conduction_band_bottom_percent": {"Co 3d": 90, "C 2p": 4, "O 2p": 2, "Cl 3p": 2, "the rest": 2}, "shares_of_the_highest_filled_state_percent": {"Cl 3p": 48, "Co 3d": 30, "O 2p": 17, "H 1s": 2, "C 2p": 1, "the rest": 2}, "shares_of_the_lowest_empty_state_percent": {"Co 3d": 89, "C 2p": 5, "O 2p": 2, "Cl 3p": 1, "the rest": 2}}, "structure": {"cell": {"a": 7.564, "b": 11.293, "c": 6.82, "beta": 108.15}, "sites": [["N", "4e", 0, 0.3223, 0.25], ["H", "4e", 0, 0.6767, 0.25], ["H", "8f", 0.0191, 0.2698, 0.3797], ["H", "8f", 0.1127, 0.3763, 0.2677], ["Co", "4a", 0, 0, 0], ["C", "4e", 0, 0.7739, 0.25], ["O", "8f", 0.0137, 0.1762, 0.5901], ["Cl", "8f", 0.2347, 0.0443, 0.3315]], "relaxed_in": "r²SCAN+U+rVV10 (U = 2.3 eV on Co)", "starting_structure": "a calculated one from the Materials Project"}, "ground_state": {"method": "r²SCAN+U+rVV10", "program": "our DFT code", "energy_above_hull_meV_per_atom": 51, "magnetic_order": "antiferromagnetic"}, "notes_on_the_results": {"notes": ["The remaining notes are on the crystal's structure and ground state.", "The electrons with a U may settle in several states, and this is the lowest that a search found in this cell."]}, "run_times": {"this_property": ["Our DFT code, r²SCAN+U+rVV10 single point with density of states (24 atoms, 4×4×4 k-mesh, 9×9×9 k-mesh for the density of states, spin-polarised): 1.9 min on 16 vCPUs (AMD EPYC)."]}}